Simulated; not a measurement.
{"fragment": "SiFCH3", "formula": "SiCH3F", "face": "HfSi(210)", "about": "Part of a network of reactions for the thermal atomic layer deposition of HfSi on itself. The slab was cut from the crystal at rev-vdW-DF2's lattice (a = 6.878, b = 3.778, c = 5.234 Å), and is 6.0 Å thick, with its lowest 42% of atoms held and Si outermost. In rev-vdW-DF2 it had the lowest surface energy of 39 endings of 9 low-index faces that aren't polar, each in its smallest cell, at chemical potentials midway between those of the film's equilibria with its two neighbouring solids. In rev-vdW-DF2's tests of this slab with Cl, CO and an adatom, a finer k-mesh than the energies' moved an energy of adsorption by up to 0.004 eV (0.2%), a wider cell (where the site was the same) by 0.009 eV (0.5%), and more held layers by 0.07 eV (4.1%), where the percentages are of those energies' mean size.", "method": "Plane-wave PAW DFT. rev-vdW-DF2 made the structures and vibrations, from starts that learned potentials proposed, and r²SCAN+rVV10, optB88-vdW and RPBE are single points on those structures. optB88-vdW is close kin to rev-vdW-DF2, so their agreement shows little, and RPBE has no dispersion, so it binds large fragments too weakly. A star marks what is adsorbed. Each fragment is alone in its cell on a clean face, where a film that grows is crowded and rough. Energies are electronic, with no zero-point energy unless they say so. The slab is Hf24Si24, with its lowest 20 atoms held, in a cell of 1.07 nm² by 22.5 Å, with a dipole correction. Its k-mesh is 2×2 shifted for structures and 3×3 for energies, which are extrapolated from a Gaussian smearing of 0.2 eV. Each energy had a search for lower electronic states. rev-vdW-DF2's also tested for a magnet, and the other methods have spin only where it found one. Free molecules and solids were relaxed in rev-vdW-DF2 too, in cells and meshes of their own, and each method has one cutoff for them and the slab. Atoms count as bonded within 1.22 times the sum of their covalent radii plus 0.1 Å, and hollows of different stacking aren't told apart. Wavenumbers are with the slab held still, so by the reduced mass the stretch of a bond to one of its atoms is too low, by up to about half where that atom is much the lighter.", "search": "The learned potential PET-MAD relaxed 112 starts, which were made by docking it at random sites. It then tried 64 changes to the lowest. Another learned potential relaxed 144 more starts. DFT relaxed 5 of the proposed structures.", "known_errors": ["Against 9 binding energies of H, O and small molecules on Ru, Rh and Ir, derived from measurements, the mean absolute error was 0.33 eV (29% of the mean size) in rev-vdW-DF2, 0.49 (43%) in r²SCAN+rVV10, 0.33 (29%) in optB88-vdW and 0.29 (25%) in RPBE. In rev-vdW-DF2, all of them were too strong. RPBE's error is mostly that of NH₃ and two alkanes, which it binds too weakly or not at all. In rev-vdW-DF2, 7 differences between them of over 0.2 eV (0.61 on average) were 25% off, and 100% had the right sign. So rev-vdW-DF2 missed our pass mark (0.2 eV and 25%, with differences under 50% off and 85% right in sign). Trends between faces are barely tested. No measured case had a halogen, a precursor or a large ligand, or was on Mo or a compound.", "A random 75 early fragments were searched again, about three times as hard and from another seed. In rev-vdW-DF2 that found a state over 0.1 eV lower (3% of a mean formation energy) in 6 of them, by at most 0.8 eV. The larger ones among them had had about 50 to 65 starts on PET-MAD, where later ones have 112."], "formation_energy_eV": {"reaction": "CH4(g) + SiH4(g) + HF(g) → SiFCH3* + 3 H2(g)", "rev-vdW-DF2": -1.64, "r²SCAN+rVV10": -1.67, "optB88-vdW": -1.66, "RPBE": -0.83, "range": "0.84 eV, 58% of their mean size (0.03 eV without RPBE)", "signs": "agree"}, "in_rev-vdW-DF2": {"bonded": "Si to 2 Hf and 1 Si; F to 1 Hf", "bonds_to_the_slab_Å": {"Si5–Si(s)": [2.45], "Si5–Hf(s)": [2.62, 3.01], "F6–Hf(s)": [2.21]}, "own_bonds_Å": {"C1–H2": 1.1, "C1–H3": 1.1, "C1–H4": 1.1, "C1–Si5": 1.88, "Si5–F6": 1.81}, "bader_charge_e": -0.44, "bader_charges_e": {"C1": -0.7, "H2": 0.03, "H3": 0.02, "H4": 0.02, "Si5": 1.04, "F6": -0.85}, "work_function_eV": {"clean": 4.4, "with_it": 4.17}, "d_band_centre_of_the_bonded_atoms_when_clean_eV": 1.42, "largest_move_of_a_slab_atom_Å": 0.18, "wavenumbers_cm-1": "80 91 130 154 164 227 236 320 456 677 737 762 1217 1392 1398 2936 3015 3033", "poses_and_their_eV_above_it_on_the_structures_mesh": [["Si to 2 Hf and 1 Si; F to 1 Hf", 0.0], ["Si to 2 Hf and 1 Si; F to 1 Hf", 0.03], ["Si to 2 Hf and 1 Si; F to 1 Hf", 0.16], ["Si to 2 Hf and 2 Si; F to 1 Hf", 0.24], ["C to 1 Hf; H to 1 Hf; Si to 2 Hf and 1 Si", 0.32]], "structure_Å": "C1 0.00 0.00 3.21; H2 0.35 -0.98 3.55; H3 -0.73 0.39 3.93; H4 0.85 0.69 3.16; Si5 -0.79 -0.10 1.50; F6 -1.82 -1.56 1.80; Hf(s) -1.18 0.99 -0.85; Hf(s) -1.82 -2.28 -0.29; Si(s) 0.73 -1.26 -0.02"}, "run_times": ["a search for a fragment's poses with the learned potential PET-MAD (54 atoms): 230 s on 16 vCPUs (AMD EPYC).", "relaxations with a learned potential, and not DFT (54 atoms): 8 s on one shared H100.", "rev-vdW-DF2 relaxation of a slab, 6 runs (48 to 54 atoms): 69 to 169 s each on 16 vCPUs (AMD EPYC, Intel Xeon).", "rev-vdW-DF2 single point on a slab, with a search for lower electronic states, 3 runs (48 to 54 atoms): 25 to 343 s each on 16 vCPUs (Intel Xeon).", "r²SCAN+rVV10 single point on a slab, with a search for lower electronic states, 2 runs (48 to 54 atoms): 90 to 185 s each on 16 vCPUs (AMD EPYC, Intel Xeon).", "optB88-vdW single point on a slab, with a search for lower electronic states, 2 runs (48 to 54 atoms): 47 to 50 s each on 16 vCPUs (AMD EPYC).", "RPBE single point on a slab, with a search for lower electronic states, 2 runs (48 to 54 atoms): 24 to 25 s each on 16 vCPUs (AMD EPYC).", "rev-vdW-DF2 force constants of an adsorbate by finite differences in the DFT code (54 atoms): 1,420 s on 16 vCPUs (Intel Xeon)."]}